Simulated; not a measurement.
{"formula": "HfRuSi", "space_group": "P-62m", "property": "electron–phonon coupling and superconductivity", "method": {"name": "An attempt at harmonic phonons and their coupling to the electrons by linear response in r²SCAN, without spin–orbit coupling", "program": "dft", "known_error": "In our tests, several metals that have been made had an imaginary phonon in PBEsol, and of the 48 that didn't, three had one in r²SCAN."}, "notes": ["The remaining notes are on the crystal's structure and ground state.", "A real form can lie above another if it is made at high pressure or temperature. DFT can also misrank two forms, as r²SCAN puts rutile above anatase, and hcp Co above bcc."], "caution": "The crystal's structure or ground state is in some doubt; see the notes after the results.", "structure": {"cell": {"a": 6.626, "c": 3.671}, "sites": [["Hf", "3f", 0.415, 0, 0], ["Ru", "3g", 0.7545, 0, 0.5], ["Si", "1a", 0, 0, 0], ["Si", "2d", "1/3", "2/3", 0.5]], "relaxed_in": "r²SCAN", "starting_structure": "a calculated one from the Materials Project"}, "values": {"electron_phonon_coupling_lambda": null, "superconducting_temperature_K": null}, "ground_state": {"method": "r²SCAN", "program": "dft", "energy_above_hull_meV_per_atom": 12, "magnetic_order": "none"}, "notes_on_the_results": {"notes": ["No value is given. In r²SCAN it has an imaginary harmonic phonon, of 9.9i meV at q = (0.5, 0, 0.33) in the reciprocal axes of the cell that is given. The crystal may distort, or be held by its atoms' own motion, or the functional may be wrong. In that phonon, Ru has 49% of the atoms' mean square displacement, Si 39% and Hf 12%. That displacement is 50% in the plane of a and b and 50% along c. Of the mean square motion between Ru and its nearest neighbours (Si), 3% is along the bonds and the rest across them.", "The remaining notes are on the crystal's structure and ground state.", "The crystal lies 12 meV per atom above another structure of this formula, one from the Materials Project in space group Ima2."]}, "run_times": {"this_property": ["r²SCAN single point, 2 runs (9 atoms): 6 s (96 k-points) and 28 s (896 k-points) on 4 vCPUs (Intel Xeon).", "r²SCAN relaxation (9 atoms, 360 k-points, 5 steps): 31 s on 4 vCPUs (Intel Xeon).", "r²SCAN relaxation (9 atoms, 896 k-points, 5 steps): 11 s on 16 vCPUs (Intel Xeon).", "r²SCAN DFPT electron–phonon coupling with its ground state, Boltzmann resistivity and Eliashberg equations, stopped early after an imaginary phonon (9 atoms, 324 k-points, 12-point q-mesh): 3.6 min on 60 vCPUs (Intel Xeon).", "Together these used 3.7 vCPU-hours."]}}